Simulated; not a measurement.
{"formula": "Mg2(BO3)F", "space_group": "Pnma", "property": "point defect", "of": {"defect": "interstitial F"}, "method": {"name": "r²SCAN supercell at one k-point, searched from several starting structures in PBEsol, corrected for its size, and set against HSE06's band edges", "program": "VASP 6.6.1, with our DFT code for the band edges and the permittivity, and pydefect 0.10.1 for the correction", "known_error": "This sort of defect wasn't checked systematically, but donors' levels deeper than 0.1 eV were 0.4 eV from measured ones on average, and anion vacancies' 0.6 eV, and localised holes were up to 0.8 eV too deep; formation energies were 0.5 eV off for Schottky and Frenkel pairs, nearly all in halides, and a like calculation of neutral oxygen vacancies was 0.8 eV off."}, "notes": ["Charges from +1 to −1 were calculated, in a supercell of 112 atoms whose images lie 11.2 Å apart. There, at one mean-value k-point, away from Γ, VASP relaxed nine defect structures with PBEsol, and then, with r²SCAN, the best at each charge that the defect held. A relaxation stops, often at its first step in the second functional, once it is predicted to gain under 4 meV more in the first or 8 meV in the second, and that gain is counted. One that runs out of steps may have up to 50 meV left. The size correction (after Kumagai and Oba) uses a static permittivity of 5.9 to 9.1 by axis.", "Only its likeliest places were calculated, so a lower one may have been missed. Only the nearest neighbours are listed, so longer bonds may be left out. HSE06 often makes so wide a gap too narrow, by a few tenths of an eV or, in the widest, by over 2 eV, so levels may lie further from one edge or both than is given, and one just inside the true gap may be missed. The edges' error also passes into the formation energies of charged states, and of those with a shallow or localised carrier.", "The remaining notes are on the crystal's structure and ground state.", "The gap in r²SCAN is typically 20 to 30% too narrow, by our tests."], "caution": "Some of these results are doubtful; see the notes after them.", "values": {"host_band_gap_eV": 6.54, "stable_charges": [0, -1], "further_charges_may_be_stable": true, "transition_levels": [{"charges": "0/-1", "above_valence_band_eV": 2.53, "below_conduction_band_eV": 4.01, "kind": "hole localised at the defect"}], "formation_energy_with_fermi_level_at_valence_band_top_eV": {"+1": 3.15, "0": 2.8, "-1": 5.33}, "formation_energy_with_fermi_level_in_mid_gap_eV": 2.06, "growth_for_these_energies": {"favours_the_defect": "most", "chemical_potentials_from_elements_at_0_K_eV": {"F": -3.32}, "in_equilibrium_with": ["O₂ gas at 1000 K and 1 bar", "solid Mg₃(BO₃)F₃ from the Materials Project", "solid Mg₅(BO₃)₃F from the Materials Project", "solid Mg₂B₂O₅ from the Materials Project"]}, "opposite_growth": {"chemical_potentials_from_elements_at_0_K_eV": {"F": -5.16}, "in_equilibrium_with": ["solid Mg₃(BO₃)F₃ from the Materials Project", "solid Mg₅(BO₃)₃F from the Materials Project", "solid B₆O from the Materials Project", "solid MgO from the Materials Project"], "adds_to_formation_energy_eV": 1.84}, "unpaired_electrons": {"0": 1, "-1": 0}, "capture_of_a_carrier": {"charge_before": 0, "captures": "electron", "zero_phonon_line_eV": 4.01, "relaxation_energy_eV": 1.86, "mean_phonon_energy_meV": 92, "huang_rhys_factor": 20.3, "classical_barrier_to_nonradiative_capture_eV": 0.62, "emission_peak_if_radiative_eV": 2.15, "emission_width_at_300_K_eV": 1.0}}, "structure": {"cell": {"a": 9.328, "b": 3.091, "c": 9.41}, "sites": [["Mg", "4c", 0.1017, 0.25, 0.1813], ["Mg", "4c", 0.1345, 0.25, 0.57], ["B", "4c", 0.173, 0.25, 0.87], ["O", "4c", 0.0285, 0.25, 0.8571], ["O", "4c", 0.2387, 0.25, 0.0025], ["O", "4c", 0.2569, 0.25, 0.7483], ["F", "4c", 0.0081, 0.25, 0.39]], "relaxed_in": "r²SCAN", "starting_structure": "a measured one from the Crystallography Open Database"}, "ground_state": {"method": "r²SCAN", "program": "our DFT code", "energy_above_hull_meV_per_atom": 4, "magnetic_order": "none"}, "notes_on_the_results": {"notes": ["Aligned by the mean electrostatic potential, HSE06's valence-band top lies 0.91 eV below r²SCAN's, and its conduction-band bottom 0.25 eV above r²SCAN's, whose gap is 5.38 eV with the supercell's settings. Unless it is said below, a deep level stays put while those edges move, so its depth changes by that edge's shift.", "At the level (0/−1) the hole is localised on a single O (one with 1 B and 2 Mg neighbours). Its energy is taken from the orbital that it empties, in the distorted cell with that orbital filled, since r²SCAN would spread it out, and moves with the valence-band top from r²SCAN to HSE06. It isn't known whether the defect can turn positive, since no starting structure put a second hole into the first one's distortion.", "At a charge of −1, it has 2 B at 1.73 Å and 2 Mg at 2.05 to 2.58 Å. At a charge of 0 the defect has the localised hole. 70% of its orbital is on one O, with 16% on one F and 8% on another O nearby. The first O's bond to B, of 1.40 Å, lengthens by 0.09 Å, and its 2 bonds to Mg, of 1.92 to 1.98 Å, lengthen by between 0.07 and 0.16 Å. The O moves 0.26 Å out of the plane of those three. Farther out, one F at 2.22 Å moves most, by 0.52 Å.", "At a charge of +1 it or the atoms near it can rearrange, but the best such structure that was found misses being stable by 0.35 eV where it comes nearest: it has 2 O at 1.78 Å.", "These energies put the crystal 4 meV per atom above its competing phases of other formulas, which is within the functional's error, so it is taken as level with them, which narrows the chemical potentials' range or fixes them. From its element at 0 K, whatever else that would form, it costs 3.32 eV less.", "At a charge of 0 the defect can capture an electron from the conduction-band bottom, which frees 4.01 eV. The atoms then move, by 3.3 amu^½ Å in mass-weighted distance, and give 1.86 eV to phonons, so the emission peaks at 2.15 eV. Of that relaxation, 0.47 eV is the correction for the cell's size, mostly for the ions' polarisation beyond it. The motion and its forces are only those within the cell. By the forces that set off that motion, the phonons' mean energy is 92 meV, and so the Huang–Rhys factor is 20. That makes the band 0.97 eV wide at half its height in the cold, and 1.00 eV at 300 K. The two states' parabolas cross 0.62 eV up, which is the classical barrier to capture without light. Any error in HSE06's gap passes into these energies. Stiff modes rule the phonons' mean energy, so the Huang–Rhys factor is a lower bound. The electron is taken from its band's edge, though by this method it first traps itself in this crystal, by perhaps 0.83 eV, which would lower the zero-phonon line by as much. In our tests in GaN, this method's emission peaks were 0.15 to 0.9 eV too low.", "By this method a hole also traps itself in the perfect crystal, by 1.24 eV, so no more than the rest of its depth binds it to the defect.", "F₂ and O₂ are taken as no richer than at 1000 K and 1 bar, and all else is at 0 K. With the Fermi level less than 1.21 eV below the conduction-band bottom its energy is below zero, so it would form until it had pushed the Fermi level back."]}, "run_times": {"this_property": ["Our DFT code, r²SCAN single point (28 atoms, 32 k-points): 9 s on 4 vCPUs (AMD EPYC).", "Our DFT code, HSE06 single point with band energies (28 atoms, 24 k-points, bands at 2 k-points): 66 s on 16 vCPUs (AMD EPYC).", "Our DFT code, r²SCAN single point with band energies (28 atoms, 108 k-points, bands at 4 k-points): 21 s on 4 vCPUs (AMD EPYC).", "Our DFT code, r²SCAN DFPT Γ-point phonons, permittivity and Born charges with their ground state (28 atoms, 32 k-points, further k-points of its own for the field's response): 67 s on 16 vCPUs (AMD EPYC).", "pydefect, finite-size charge corrections, 18 runs: 2 to 4 s each on 4 vCPUs (AMD EPYC), summing to 49 s.", "Its runs, timed or not, include those on the perfect crystal, and any on an element, but not those behind its hull of competing phases."]}}